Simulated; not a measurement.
{"step": "cyclo[C(O)CCHCHCCHCHCH2]* → CCHCHCCHCHCH2CO*", "face": "Rh(211)", "about": "Part of a network of reactions for the thermal atomic layer deposition of Rh on itself. The slab was cut from the crystal at rev-vdW-DF2's lattice (a = 3.811 Å), and is 8.4 Å thick, with its lowest 50% of atoms held. It has (111) terraces three atoms wide, between (100) steps. In rev-vdW-DF2's tests of this slab with Cl, CO and an adatom, a finer k-mesh than the energies' moved an energy of adsorption by up to 0.02 eV (1.3%), a wider cell (where the site was the same) by 0.006 eV (0.4%), and more held layers by 0.03 eV (1.7%), where the percentages are of those energies' mean size. The clean slab has no moment in rev-vdW-DF2, but r²SCAN+rVV10 has a magnetic state that is 2 meV an atom lower, which isn't used.", "method": "Plane-wave PAW DFT in our DFT code. rev-vdW-DF2 made the structures and vibrations, from starts that learned potentials proposed, and r²SCAN+rVV10, optB88-vdW and RPBE are single points on those structures. optB88-vdW is close kin to rev-vdW-DF2, so their agreement shows little, and RPBE has no dispersion, so it binds large fragments too weakly. A star marks what is adsorbed. Each fragment is alone in its cell on a clean face, where a film that grows is crowded and rough. Energies are electronic, with no zero-point energy unless they say so. The slab is Rh72, with its lowest 36 atoms held, in a cell of 1.07 nm² by 25 Å, with a dipole correction. Its k-mesh is 2×2 shifted for structures and 3×3 for energies, which are extrapolated from a Gaussian smearing of 0.2 eV. Each energy had a search for lower electronic states. rev-vdW-DF2's also tested for a magnet, and the other methods have spin only where it found one. Wavenumbers are with the slab held still, so by the reduced mass the stretch of a bond to one of its atoms is too low, by up to about half where that atom is much the lighter. Reactants and products are each at their lowest found, and apart, from runs that aren't among those timed here. Atoms count as bonded within 1.22 times the sum of their covalent radii plus 0.1 Å, and hollows of different stacking aren't told apart.", "search": "The learned potential PET-MAD began 18 scans and 40 guesses with the bonds half made, and refined the lowest, which it also tried at 24 other places. Another learned potential climbed from 32 copies of the lowest tops. DFT tried 2 of the lowest paths, and a lower one may exist. Moves between sites and conformers are taken to be faster than the step. One calculator jumped between all these structures, which is the likely cause of any warning on its trajectory's energy.", "known_errors": ["Against 15 barriers of small molecules on Ru, Rh, Ir and NiAl, derived from measurements (three are those of functionals that match molecular beams, one of them RPBE), the mean absolute error was 0.41 eV (46% of the mean size) in rev-vdW-DF2, 0.50 (55%) in r²SCAN+rVV10, 0.35 (39%) in optB88-vdW and 0.16 (18%) in RPBE. On average rev-vdW-DF2 put the 7 from the gas 0.56 eV (77%) too low, the 5 splittings on the surface 0.29 eV (31%) too low and the 3 recombinations 0.28 eV (22%) too high. In rev-vdW-DF2, 29 differences between them of over 0.2 eV (0.87 on average) were 58% off, and 86% had the right sign. So rev-vdW-DF2 missed our pass mark (0.2 eV and 25%, with differences under 50% off and 85% right in sign). RPBE met it. Trends between faces are barely tested. No measured case had a halogen, a precursor or a large ligand, or was on Mo or a silicide.", "A random 162 steps were searched again on PET-MAD alone, about three times as hard and from another seed. In rev-vdW-DF2 its top was over 0.1 eV lower (about 14% of a typical barrier) in 24, and that much higher in 11. Only 10 of the lower ones were converged saddles that lead to the products, and those were at most 0.5 eV lower.", "As a test of the program alone, VASP made r²SCAN+rVV10 single points on the same structures for 1099 steps of smaller fragments without spin. Its barriers differed from our DFT code's by a mean 0.004 eV (0.6% of their mean size), and by at most 0.03."], "outcome": "The top is a saddle that was converged on DFT's forces, with a negative curvature along its mode. DFT relaxations from its two sides gave the structures before and after it. Those could stop at 0.05 eV/Å, so either may be a shelf and no true minimum.", "top_above_the_reactants_eV": {"rev-vdW-DF2": 0.31, "r²SCAN+rVV10": 0.31, "optB88-vdW": 0.35, "RPBE": 0.34, "range": "0.04 eV, 12% of their mean size (0.04 eV without RPBE)"}, "reaction_energy_eV": {"rev-vdW-DF2": -1.07, "r²SCAN+rVV10": -1.14, "optB88-vdW": -1.05, "RPBE": -1.1, "range": "0.09 eV, 8% of their mean size (0.09 eV without RPBE)", "signs": "agree"}, "rates": {"about": "By transition-state theory, at kT/h over the highest in free energy of the top and the two sides, with no tunnelling, diffusion or count of equivalent paths. Where two fragments meet, a constant is per site, and is to be multiplied by both coverages. The adsorbate's atoms vibrate harmonically on a rigid slab, with imaginary modes and those under 50 cm⁻¹ raised to that, which understates the entropy of what is loosely bound.", "°C": [200, 300, 400], "forward": {"rev-vdW-DF2_zero_point_change_to_the_top_eV": -0.05, "rev-vdW-DF2_prefactor_over_the_top_at_300_°C_per_s": "7.8e+12", "log10_rate_constant_per_s": {"rev-vdW-DF2": [10.0, 10.6, 11.0], "r²SCAN+rVV10": [10.0, 10.5, 10.9], "optB88-vdW": [9.6, 10.2, 10.7], "RPBE": [9.7, 10.3, 10.7], "range": [0.4, 0.4, 0.3], "range_without_RPBE": [0.4, 0.4, 0.3]}}, "backward": {"rev-vdW-DF2_zero_point_change_to_the_top_eV": -0.02, "rev-vdW-DF2_prefactor_over_the_top_at_300_°C_per_s": "5.9e+12", "log10_rate_constant_per_s": {"rev-vdW-DF2": [-1.8, 0.8, 2.6], "r²SCAN+rVV10": [-2.6, 0.1, 2.0], "optB88-vdW": [-2.0, 0.6, 2.5], "RPBE": [-2.5, 0.2, 2.1], "range": [0.8, 0.7, 0.6], "range_without_RPBE": [0.8, 0.7, 0.6]}}}, "in_rev-vdW-DF2": {"apart": {"cyclo[C(O)CCHCHCCHCHCH2]*": "O to 1 Rh; C to 1 Rh (×4); C to 2 Rh (×3)", "CCHCHCCHCHCH2CO*": "C to 3 Rh; C to 1 Rh (×3); C to 2 Rh (×3); O to 1 Rh"}, "along_the_path": {"before": {"eV_against_the_top_on_the_structures_mesh": -0.32, "parting_C2–C3_Å": 1.49, "bonded": "O to 1 Rh; C to 1 Rh (×4); C to 2 Rh (×3)"}, "top": {"eV_against_the_top_on_the_structures_mesh": 0.0, "parting_C2–C3_Å": 1.84, "bonded": "O to 1 Rh; C to 1 Rh (×4); C to 3 Rh; C to 2 Rh (×2)"}, "after": {"eV_against_the_top_on_the_structures_mesh": -1.37, "parting_C2–C3_Å": 3.03, "bonded": "O to 1 Rh; C to 2 Rh (×3); C to 3 Rh; C to 1 Rh (×3)"}}, "at_the_top": {"bonds_to_the_slab_Å": {"O1–Rh(s)": [2.06], "C2–Rh(s)": [2.04], "C3–Rh(s)": [2.05, 2.05, 2.19], "C4–Rh(s)": [2.25], "C6–Rh(s)": [2.4, 2.44], "C8–Rh(s)": [2.01, 2.04], "C9–Rh(s)": [2.27], "C11–Rh(s)": [2.21]}, "own_bonds_Å": {"O1–C2": 1.29, "C2–C3": 1.84, "C3–C4": 1.47, "C4–C6": 1.45, "C6–C8": 1.47, "C8–C9": 1.46, "C9–C11": 1.42, "C2–C13": 1.53, "C11–C13": 1.52}, "bader_charge_e": -0.86, "bader_charges_e": {"O1": -1.04, "C2": 0.67, "C3": -0.32, "C4": -0.07, "C6": -0.1, "C8": -0.19, "C9": -0.07, "C11": -0.07, "C13": 0.04}, "work_function_eV": {"clean": 5.15, "with_it": 4.43}, "d_band_centre_of_the_bonded_atoms_when_clean_eV": -1.77, "largest_move_of_a_slab_atom_Å": 0.34, "wavenumbers_cm-1": "488i 135 154 176 217 290 310 320 330 354 378 409 425 477 494 551 576 670 701 732 758 821 859 886 896 901 980 1010 1095 1130 1161 1184 1252 1254 1293 1297 1331 1384 1399 2901 2924 2977 2982 2998 3040", "structure_Å": "O1 0.00 0.00 1.75; C2 -1.19 -0.32 1.37; C3 -1.21 -1.92 0.45; C4 -2.11 -2.86 1.15; H5 -1.62 -3.50 1.89; C6 -3.50 -2.50 1.40; H7 -3.89 -2.76 2.39; C8 -4.22 -1.45 0.68; C9 -4.52 -0.09 1.11; H10 -5.58 0.21 1.16; C11 -3.55 0.74 1.73; H12 -3.93 1.59 2.30; C13 -2.29 0.12 2.33; H14 -1.81 0.86 2.98; H15 -2.58 -0.73 2.98; Rh(s) 0.95 0.59 0.03; Rh(s) -1.53 -0.22 -0.64; Rh(s) -1.86 -2.83 -1.43; Rh(s) 0.54 -2.04 -0.60; Rh(s) -3.24 -4.48 0.08; Rh(s) -5.46 -2.87 0.01; Rh(s) -3.96 -1.13 -1.33; Rh(s) -3.66 1.38 -0.38"}}, "run_times": ["a search for a fragment's poses with the learned potential PET-MAD (87 atoms): 1,201 s on 16 vCPUs (Intel Xeon).", "a search for a step's saddles with the learned potential PET-MAD (87 atoms): 854 s on 16 vCPUs (Intel Xeon).", "rev-vdW-DF2 search for a saddle and its ends in our DFT code, with the learned potential PET-MAD choosing the steps (87 atoms): 791 s on 16 vCPUs (AMD EPYC).", "rev-vdW-DF2 relaxation of a slab in our DFT code (72 atoms): 34 s on 16 vCPUs (AMD EPYC).", "rev-vdW-DF2 single point on a slab in our DFT code, with a search for lower electronic states, 3 runs (72 to 87 atoms): 25 to 363 s each on 16 vCPUs (AMD EPYC).", "r²SCAN+rVV10 single point on a slab in our DFT code, with a search for lower electronic states, 2 runs (72 to 87 atoms): 122 to 169 s each on 16 vCPUs (AMD EPYC).", "optB88-vdW single point on a slab in our DFT code, with a search for lower electronic states, 2 runs (72 to 87 atoms): 38 to 52 s each on 16 vCPUs (AMD EPYC).", "RPBE single point on a slab in our DFT code, with a search for lower electronic states, 2 runs (72 to 87 atoms): 29 to 293 s each on 16 vCPUs (AMD EPYC, Intel Xeon).", "searches for saddles and their ends with a learned potential, and not DFT (87 atoms): 18 s on one shared H100.", "rev-vdW-DF2 force constants of an adsorbate by finite differences in our DFT code, 3 runs (87 atoms): 528 to 1,376 s each on 16 vCPUs (AMD EPYC, Intel Xeon)."]}